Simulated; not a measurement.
{"formula": "Ta4Nb3", "space_group": "R-3m", "property": "relaxed structure and formation energy", "method": {"name": "r²SCAN", "program": "dft", "known_error": "On alloys and other crystals with few anions or none in our tests, it missed measured formation enthalpies by 0.05 eV per atom and volumes by 1.5% on average. Its competing phases and elements may have used one too. Put on one zero, their energies agreed within 0.13 meV per atom in nine of ten, but about one magnetic run in fifty ended in another state."}, "notes": ["A learned potential took the relaxation's first steps, and DFT finished it. No distortion of lower symmetry was looked for, except any that an order of spins or orbitals brings, so the crystal may be unstable against one.", "The values with spin–orbit coupling rest on a further run, with no atom moved. All the others leave it out.", "The hull is built from a list of measured and predicted phases of these elements, in the same method. Most of those were relaxed by a learned potential and then loosely by DFT, which in a few left the potential's cell as it was.", "In our tests the cohesive energies of 22 transition metals missed by 0.4 eV per atom on average, and a compound carries its elements' errors in proportion.", "The states at the Fermi level are averaged over about 0.1 eV.", "A label such as Ta1 counts that element's sites, in the structure's order.", "The formation energy is relative to bcc Ta and bcc Nb."], "structure": {"cell": {"a": 4.67, "c": 20.072}, "sites": [["Ta", "6c", 0, 0, 0.2872], ["Ta", "6c", 0, 0, 0.4288], ["Nb", "3a", 0, 0, 0], ["Nb", "6c", 0, 0, 0.1432]], "relaxed_in": "r²SCAN", "before_relaxation": {"source": "a calculated one from the Alexandria database", "space_group": "R-3m", "cell": {"a": 4.696, "c": 20.06}, "sites": [["Ta", "6c", 0, 0, 0.2868], ["Ta", "6c", 0, 0, 0.4287], ["Nb", "3a", 0, 0, 0], ["Nb", "6c", 0, 0, 0.143]]}}, "values": {"formation_energy_eV_per_atom": 0.004, "energy_above_hull_meV_per_atom": 11, "cohesive_energy_eV_per_atom": 7.3, "band_gap_eV": 0.0, "states_at_fermi_level_per_eV_per_atom": 1.24, "unenhanced_sommerfeld_coefficient_mJ_per_K2_per_mol_of_atoms": 2.93, "density_g_per_cm3": 13.17, "volume_Å3_per_atom": 18.05, "magnetic_order": "none", "formation_energy_with_spin_orbit_eV_per_atom": 0.002, "band_gap_with_spin_orbit_eV": 0.0, "states_at_fermi_level_with_spin_orbit_per_eV_per_atom": 1.26, "dimensions_of_bonding": 3, "is_polar": false, "nearest_neighbours_Å": {"Ta–Ta": 2.84, "Ta–Nb": 2.85, "Nb–Nb": 2.86}, "neighbours": {"Ta1": "7 Ta (1 at 2.84, 3 at 2.87 and 3 at 3.27 Å) and 7 Nb (3 at 2.85, 1 at 2.89 and 3 at 3.33 Å)", "Ta2": "5 Ta (1 at 2.84, 1 at 2.86 and 3 at 2.87 Å) and 9 Nb (3 at 2.86, 3 at 3.30 and 3 at 3.31 Å)", "Nb1": "12 Ta (6 at 2.85 and 6 at 3.31 Å) and 2 Nb at 2.87 Å", "Nb2": "4 Nb (3 at 2.86 and 1 at 2.87 Å) and 10 Ta (4 at 2.86 to 2.89 and 6 at 3.30 to 3.33 Å)"}, "lowest_mixture_of_other_formulas": [{"formula": "Ta2Nb3", "space_group": "C2/m", "share_of_atoms": 0.714, "formation_energy_eV_per_atom": -0.005, "structure_is_by_analogy": true}, {"formula": "Ta", "space_group": "P-42_1m", "share_of_atoms": 0.286, "formation_energy_eV_per_atom": -0.01, "lies_below_the_elements_reference": true, "structure_is_from": "the Materials Project"}], "energy_above_that_mixture_meV_per_atom": 11}, "notes_on_the_results": {"notes": ["No lower state came from starting with parallel or opposed spins."]}, "run_times": {"relaxation_and_ground_state": ["The learned potential PET-MAD, first guess at the structure, which DFT may not use (7 atoms): 8 s on 4 vCPUs (AMD EPYC).", "r²SCAN single point, 20 runs: from 8 s (7 atoms, 256 k-points, light settings) to 19 s (14 atoms, 128 k-points, spin-polarised, light settings) on 4 vCPUs (AMD EPYC), summing to 4.5 min.", "r²SCAN relaxation (7 atoms, 320 k-points, 5 steps): 13 s on 4 vCPUs (AMD EPYC).", "r²SCAN single point with band energies (7 atoms, 392 k-points, bands at 168 k-points): 15 s on 4 vCPUs (AMD EPYC).", "r²SCAN single point with density of states (7 atoms, 196 k-points, 1,568-point k-mesh for the density of states): 14 s on 4 vCPUs (AMD EPYC).", "r²SCAN+SOC single point with density of states (7 atoms, 196 k-points, 1,568-point k-mesh for the density of states): 16 s on 16 vCPUs (AMD EPYC).", "Together these used 26 vCPU-minutes."]}}